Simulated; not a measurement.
{"formula": "BaAgZnBi2", "space_group": "I-4m2", "property": "Bader charges", "method": {"name": "r²SCAN+rVV10, with Bader's analysis of the density", "program": "our DFT code", "known_error": "In our tests on over 100 crystals, our DFT code's and VASP's mean charges of an element differed by 0.01 e in the median, and by about 0.3 e at most, in perchlorates, where our DFT code's match a calculation with all the electrons."}, "notes": ["A Bader charge is not an oxidation state: in a salt it's usually smaller, and in an alloy it also counts how the atoms share the space.", "Our own script averages the atoms' charges, and gives any maximum of the density on a bond between two like atoms of a non-metal or metalloid to those atoms.", "Electrons between the atoms, as in an electride, count as an atom's unless the density has a maximum there.", "The values leave out spin–orbit coupling."], "structure": {"cell": {"a": 4.624, "c": 13.519}, "sites": [["Ba", "2a", 0, 0, 0], ["Ag", "2c", 0, 0.5, 0.25], ["Zn", "2d", 0, 0.5, 0.75], ["Bi", "4e", 0, 0, 0.3749]], "relaxed_in": "r²SCAN+rVV10", "starting_structure": "a calculated one from the Alexandria database"}, "values": {"mean_charges_e": {"Ba": 1.28, "Ag": -0.18, "Zn": 0.2, "Bi": -0.65}, "mean_basin_volumes_Å3": {"Ba": 29.5, "Ag": 23.6, "Zn": 19.3, "Bi": 36.1}}, "ground_state": {"method": "r²SCAN+rVV10", "program": "our DFT code", "energy_above_hull_meV_per_atom": 95, "magnetic_order": "none"}, "notes_on_the_results": {"notes": ["The remaining notes are on the crystal's structure and ground state.", "Spin–orbit coupling takes the ground state's density of states at the Fermi level from 0.35 to 0.27 per eV per atom."]}, "run_times": {"this_property": ["Our DFT code, r²SCAN+rVV10 single point with Bader charges (5 atoms, 800 k-points): 25 s on 4 vCPUs (AMD EPYC)."]}}